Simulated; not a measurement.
{"formula": "C8H18Br4Si2", "space_group": "P-1", "property": "band gap", "method": {"name": "HSE06, without phonons or spin–orbit coupling, but for the values that name the coupling", "program": "dft", "known_error": "In our tests on crystals of molecules or rare-gas atoms, HSE06's gap was 2 to 4.6 eV narrower than our G₀W₀'s and 3.8 narrower than one measured band gap, though 0.3 above one edge of absorption."}, "notes": ["HSE06's band edges were sought on its k-mesh, at points where the ground state's bands lie at or near their edges, and where its own levels pointed to a narrower gap. So a place that symmetry doesn't fix is usually taken from those bands, and is only rough.", "Coordinates of k are in the reciprocal axes of the conventional cell."], "structure": {"cell": {"a": 7.013, "b": 7.527, "c": 8.798, "alpha": 96.86, "beta": 108.42, "gamma": 113.79}, "sites": [["Si", "2i", 0.0183, 0.0277, 0.1399], ["C", "2i", 0.0667, 0.2805, 0.2573], ["C", "2i", 0.0763, 0.2718, 0.4326], ["C", "2i", 0.1276, 0.6759, 0.8349], ["C", "2i", 0.293, 0.4477, 0.2708], ["H", "2i", 0.0862, 0.8375, 0.5706], ["H", "2i", 0.1179, 0.4215, 0.504], ["H", "2i", 0.0973, 0.5302, 0.7642], ["H", "2i", 0.1379, 0.6652, 0.9597], ["H", "2i", 0.2076, 0.234, 0.5009], ["H", "2i", 0.2867, 0.4667, 0.1486], ["H", "2i", 0.2926, 0.7914, 0.8472], ["H", "2i", 0.3274, 0.5913, 0.3482], ["H", "2i", 0.4359, 0.4186, 0.3287], ["Br", "2i", 0.2996, 0.2176, 0.8641], ["Br", "2i", 0.3111, 0.9772, 0.2817]], "relaxed_in": "r²SCAN+rVV10", "starting_structure": "a measured one from the Crystallography Open Database"}, "values": {"band_gap_eV": 4.97, "gap_type": "indirect", "valence_top_at": "near k = (0.29, −0.54, 0.16)", "conduction_bottom_at": "zone-boundary point k = (0, 0, 0.5)", "least_direct_gap_eV": 5.0, "least_direct_gap_at": "zone-boundary point k = (0, 0, 0.5)", "band_gap_with_spin_orbit_eV": 4.96}, "ground_state": {"method": "r²SCAN+rVV10", "program": "dft", "energy_above_hull_meV_per_atom": 43, "band_gap_eV": 4.22, "magnetic_order": "none"}, "notes_on_the_results": {"notes": ["The gap with spin–orbit coupling is HSE06's, less the 0.01 eV that the coupling takes from the gap in r²SCAN on this structure."]}, "run_times": {"this_property": ["HSE06 single point with band energies (32 atoms, 18 k-points, bands at 10 k-points): 17 s on 16 vCPUs (AMD EPYC).", "r²SCAN single point, 2 runs (32 atoms): 5 s (36 k-points) and 7 s (112 k-points) on 16 vCPUs (AMD EPYC).", "r²SCAN single point with band energies, 4 runs (32 atoms, 36 k-points): from 7 s to 25 s (both of those: bands at 45 k-points) on 16 vCPUs, summing to 52 s.", "r²SCAN+SOC single point with band energies (32 atoms, 36 k-points, with a search for the band edges over many further k-points): 13 s on 16 vCPUs (AMD EPYC).", "Together these used 25 vCPU-minutes.", "Of these, the runs added for a study of the band edges with spin–orbit coupling (methods run: r²SCAN, r²SCAN+SOC) used 21 vCPU-minutes.", "A calculation may also rest on runs that weren't added for it."]}}